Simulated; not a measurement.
{"formula": "C3H19NNa2O12P2", "space_group": "P-1", "property": "spin–orbit splittings at the band edges", "method": {"name": "r²SCAN with spin–orbit coupling", "program": "dft", "known_error": "In our tests on 11 semiconductors with no atom heavier than tellurium, r²SCAN's split-off energies were typically 5% under the measured ones (in Carrier and Wei, arXiv:cond-mat/0403409), while its gaps are usually too narrow, and its spin splittings have had only one test against measurement (Sakano et al., arXiv:1205.3005)."}, "notes": ["The bands, and so the gap, were made self-consistent with spin–orbit coupling, with no atom moved.", "The crystal has an inversion, which with time reversal keeps every level twofold, so no band's spins are split.", "Coordinates of k are in the reciprocal axes of the conventional cell.", "The remaining notes are on the crystal's structure and ground state.", "The gap in r²SCAN+rVV10 is typically 20 to 30% too narrow, by our tests."], "structure": {"cell": {"a": 5.867, "b": 10.768, "c": 11.073, "alpha": 113.9, "beta": 93.5, "gamma": 91.96}, "sites": [["Na", "2i", 0.0993, 0.3347, 0.1264], ["Na", "2i", 0.3131, 0.1493, 0.8465], ["C", "2i", 0.2273, 0.7599, 0.5393], ["C", "2i", 0.2357, 0.6436, 0.5842], ["C", "2i", 0.4239, 0.6589, 0.692], ["P", "2i", 0.3986, 0.5067, 0.7324], ["P", "2i", 0.4167, 0.8157, 0.8442], ["O", "2i", 0.0758, 0.9777, 0.1468], ["O", "2i", 0.0824, 0.3268, 0.9041], ["O", "2i", 0.1751, 0.8351, 0.8875], ["O", "2i", 0.2212, 0.535, 0.8335], ["O", "2i", 0.2244, 0.9488, 0.3756], ["O", "2i", 0.3222, 0.3818, 0.6028], ["O", "2i", 0.3426, 0.1368, 0.6279], ["O", "2i", 0.3503, 0.3317, 0.3486], ["O", "2i", 0.3636, 0.5119, 0.2159], ["O", "2i", 0.378, 0.6849, 0.1004], ["O", "2i", 0.3931, 0.1854, 0.0603], ["O", "2i", 0.4758, 0.9343, 0.7956], ["N", "2i", 0.1202, 0.7069, 0.4012], ["H", "2i", -0.0118, 0.0518, 0.1389], ["H", "2i", 0.0464, 0.3343, 0.6042], ["H", "2i", 0.0857, 0.6812, 0.1078], ["H", "2i", 0.0694, 0.6273, 0.617], ["H", "2i", 0.1137, 0.9211, 0.056], ["H", "2i", 0.1141, 0.7861, 0.3714], ["H", "2i", 0.1315, 0.4044, 0.8847], ["H", "2i", 0.1262, 0.8415, 0.6012], ["H", "2i", 0.1657, 0.9575, 0.2952], ["H", "2i", 0.2149, 0.6315, 0.3356], ["H", "2i", 0.2628, 0.5506, 0.4978], ["H", "2i", 0.2781, 0.0744, 0.5391], ["H", "2i", 0.3478, 0.2272, 0.6252], ["H", "2i", 0.3812, 0.9186, 0.3615], ["H", "2i", 0.3576, 0.351, 0.4441], ["H", "2i", 0.358, 0.6359, 0.0037], ["H", "2i", 0.3977, 0.8037, 0.5403], ["H", "2i", 0.3866, 0.6134, 0.1348], ["H", "2i", 0.3562, 0.0447, 0.1918]], "relaxed_in": "r²SCAN+rVV10", "starting_structure": "a measured one from the Crystallography Open Database"}, "values": {"r²SCAN_gap_without_the_coupling_eV": 5.16, "r²SCAN_gap_with_the_coupling_eV": 5.16, "valence_top_at": "zone-boundary point k = (0.5, 0, 0)", "conduction_bottom_at": "Γ", "valence_spin_splitting_meV": 0, "valence_spin_splitting_coefficient_α_eV_Å": 0, "conduction_spin_splitting_meV": 0, "conduction_spin_splitting_coefficient_α_eV_Å": 0}, "ground_state": {"method": "r²SCAN+rVV10", "program": "dft", "energy_above_hull_meV_per_atom": 73, "magnetic_order": "none"}, "notes_on_the_results": {"notes": ["Without the coupling, neither edge is a threefold level that lies clear of the other bands, so no split-off energy is given."]}, "run_times": {"this_property": ["r²SCAN single point, 2 runs (78 atoms): 8 s (16 k-points) and 25 s (72 k-points) on 16 vCPUs (AMD EPYC).", "r²SCAN single point with band energies, 2 runs (78 atoms, 16 k-points): 15 s (bands at 15 k-points) and 40 s (bands at 81 k-points) on 16 vCPUs (AMD EPYC).", "r²SCAN+SOC single point with band energies (78 atoms, 16 k-points, with a search for the band edges over many further k-points): 39 s on 16 vCPUs (AMD EPYC).", "Together these used 34 vCPU-minutes."]}}